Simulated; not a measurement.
{"formula": "SrIn2O4", "space_group": "Pnma", "property": "relaxed structure and ground state", "method": {"name": "LDA", "program": "dft", "in_general": "The crystal is relaxed with density functional theory in a plane-wave PAW code, using LDA, the local density approximation, with spin. DFT starts from a learned potential's guess (PET-MAD or PET-OMat) where that lies near the starting structure, and from the starting structure too where the guess goes far. A few collinear magnetic orders are tried wherever a moment survives, and the relaxation keeps the starting symmetry unless such an order lowers it. All this is at 0 K, for perfectly ordered crystals, without zero-point energy, spin–orbit coupling, a Hubbard U or long-range dispersion forces.", "caveats": ["Its PAW files were made for PBE, and in tests two programs' LDA formation energies typically differed by 0.01 eV per atom, and by 0.02 in oxides."]}, "structure": {"cell": {"a": 9.693, "b": 3.243, "c": 11.383}, "sites": [["Sr", "4c", 0.2442, 0.25, 0.1529], ["In", "4c", 0.0704, 0.25, 0.3888], ["In", "4c", 0.0813, 0.25, 0.8937], ["O", "4c", 0.0814, 0.25, 0.5751], ["O", "4c", 0.2932, 0.25, 0.8311], ["O", "4c", 0.3776, 0.25, 0.5214], ["O", "4c", 0.4774, 0.25, 0.2826]], "relaxed_in": "LDA", "starting_structure": "a measured one from the Crystallography Open Database", "before_relaxation": {"space_group": "Pnma", "cell": {"a": 9.809, "b": 3.265, "c": 11.449}, "sites": [["Sr", "4c", 0.2447, 0.25, 0.1528], ["In", "4c", 0.0708, 0.25, 0.3889], ["In", "4c", 0.0804, 0.25, 0.8936], ["O", "4c", 0.083, 0.25, 0.571], ["O", "4c", 0.296, 0.25, 0.827], ["O", "4c", 0.379, 0.25, 0.519], ["O", "4c", 0.477, 0.25, 0.278]]}}, "values": {"volume_Å3_per_atom": 12.78, "density_g_per_cm3": 7.08, "formation_energy_eV_per_atom": -2.299, "band_gap_eV": 2.13, "least_direct_gap_eV": 2.16, "magnetic_order": "none"}, "measured": ["Measured at an unlisted temperature: a = 9.809 Å, b = 3.265 Å and c = 11.449 Å (Zeitschrift für anorganische und allgemeine Chemie, 1973; COD 2002261). The relaxed volume is 2.4% smaller. In the measured cell, the relaxed fractional coordinates put every atom within 0.06 Å of its measured place."], "notes_on_the_results": {"notes": ["Relaxed SrIn₂O₄: space group Pnma, 28 atoms in the primitive cell, 12.78 Å³ per atom, 7.08 g/cm³", "Neighbours: Sr has 8 O at 2.50 to 2.70 Å. In1 and In2 have 6 O at 2.12 to 2.23 Å [InO₆ octahedron, angles 81 to 106°]. O1, O2 and O3 have 3 In at 2.12 to 2.23 Å and 2 Sr at 2.50 to 2.62 Å. O4 has 3 In (2 at 2.13 and 1 at 2.15 Å) and 2 Sr at 2.69 and 2.70 Å. The shortest Sr–In distance is 3.17 Å, Sr–Sr 3.24 Å and In–In 3.24 Å.", "Formation energy: −2.299 eV per atom, from fcc Sr (space group Fm-3m), tetragonal In (space group I4/mmm) and O₂ molecules.", "Magnetism: no moments survive from a start with parallel spins.", "Band gap (LDA): 2.13 eV, indirect, from a point near k = (0, 0.15, 0.32) to Γ. The least direct gap is 2.16 eV, at Γ. Here k is in the reciprocal axes of the conventional cell."]}, "run_times": {"this_calculation": ["LDA single point, 2 runs (28 atoms): 19 s (24 k-points, spin-polarised) and 28 s (108 k-points) on 4 vCPUs (AMD EPYC).", "LDA relaxation (28 atoms, 24 k-points, 5 steps): 20 s on 4 vCPUs (AMD EPYC).", "LDA single point with band energies (28 atoms, 24 k-points, bands at 71 k-points): 9 s on 16 vCPUs (AMD EPYC).", "LDA single point with band energies, 2 runs (28 atoms, 24 k-points): 10 s (bands at 10 k-points) and 17 s (bands at 31 k-points) on 4 vCPUs (AMD EPYC).", "Together these used 8.7 vCPU-minutes."]}}